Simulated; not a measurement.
{"formula": "Bi2HgO4", "space_group": "C2/m", "property": "electric field gradients and quadrupole couplings", "method": {"name": "r²SCAN+rVV10", "program": "dft", "known_error": "These runs use's own PAW data, which differ from the ground state's."}, "notes": ["Spin–orbit coupling is left out, which can move the gradients at and beside Bi and Hg. In our tests it moved some heavy elements' by next to nothing, and Bi's in Bi₂Se₃ by over half.", "The remaining notes are on the crystal's structure and ground state.", "Without spin–orbit coupling, a wide gap in r²SCAN+rVV10 of an oxide of Bi is typically within about 10% of the measured edge of absorption.", "With spin–orbit coupling a gap in r²SCAN+rVV10 is usually too narrow, so it needn't be nearer the real one than the gap without."], "caution": "Some of these results are doubtful; see the notes after them.", "values": {"sites": {"Bi1": {"Vzz_1e21_V_per_m2": -40.8, "asymmetry": 0.44, "Vzz_axis": "towards a neighbouring O", "isotope": "209Bi", "quadrupole_coupling_size_MHz": 416, "highest_NQR_line_MHz": 68.2}, "Bi2": {"Vzz_1e21_V_per_m2": -55.2, "asymmetry": 0.27, "Vzz_axis": "towards a neighbouring O", "isotope": "209Bi", "quadrupole_coupling_size_MHz": 563, "highest_NQR_line_MHz": 93.3}, "Hg1": {"Vzz_1e21_V_per_m2": -62.7, "asymmetry": 0.07, "isotope": "201Hg", "quadrupole_coupling_size_MHz": 586, "highest_NQR_line_MHz": 293}, "Hg2": {"Vzz_1e21_V_per_m2": -67.4, "asymmetry": 0.1, "isotope": "201Hg", "quadrupole_coupling_size_MHz": 630, "highest_NQR_line_MHz": 316}, "O1": {"Vzz_1e21_V_per_m2": 9.46, "asymmetry": 0.43, "isotope": "17O", "quadrupole_coupling_size_MHz": 5.85, "highest_NQR_line_MHz": 1.7}, "O2": {"Vzz_1e21_V_per_m2": 9.76, "asymmetry": 0.38, "isotope": "17O", "quadrupole_coupling_size_MHz": 6.04, "highest_NQR_line_MHz": 1.76}, "O3": {"Vzz_1e21_V_per_m2": 3.86, "asymmetry": 0.46, "isotope": "17O", "quadrupole_coupling_size_MHz": 2.39, "highest_NQR_line_MHz": 0.689}, "O4": {"Vzz_1e21_V_per_m2": -3.72, "asymmetry": 0.93, "isotope": "17O", "quadrupole_coupling_size_MHz": 2.3, "highest_NQR_line_MHz": 0.616}}}, "structure": {"cell": {"a": 12.723, "b": 3.491, "c": 11.885, "beta": 119.63}, "sites": [["Bi", "4i", 0.2104, 0, 0.3553], ["Bi", "4i", 0.3458, 0, 0.1453], ["Hg", "2a", 0, 0, 0], ["Hg", "2c", 0, 0, 0.5], ["O", "4i", 0.0252, 0, 0.8443], ["O", "4i", 0.1665, 0, 0.654], ["O", "4i", 0.2979, 0, 0.9454], ["O", "4i", 0.3474, 0, 0.5593]], "relaxed_in": "r²SCAN+rVV10", "starting_structure": "a calculated one, made by putting other elements into a structure from the Materials Project or the Crystallography Open Database and relaxing it with the learned potential PET-OMat"}, "ground_state": {"method": "r²SCAN+rVV10", "program": "dft", "energy_above_hull_meV_per_atom": 12, "magnetic_order": "none"}, "notes_on_the_results": {"notes": ["The gradients are for atoms at rest. Vzz is the tensor's principal value of largest size. A coupling is the size of eQVzz/h, for the isotope's tabulated quadrupole moment Q (Stone, IAEA, INDC(NDS)-0833, 2021, and for Bi arXiv:2503.19488). A site's number counts its element's sites in the structure's order.", "By Löwdin's projections in the DFT code, Bi1's p orbital along the axis of Vzz holds 0.67 electrons, and the two across it 0.54 each on average; Bi2's p orbital along the axis of Vzz holds 0.68 electrons, and the two across it 0.53 each on average. These counts move charge from anions to cations, so they compare only between sites with like neighbours, and to about 0.03 electron. In our tests an imbalance of under 0.2 electron followed the gradient poorly.", "We haven't compared a gradient at Hg1 and Hg2 with measurement, so the known error doesn't cover it.", "Where the asymmetry is near 1, Vzz's sign and axis say little."]}, "run_times": {"this_property": ["r²SCAN+rVV10 single point with electric field gradients (14 atoms, 225 k-points): 38 s on 4 vCPUs (Intel Xeon).", "r²SCAN+rVV10 single point (14 atoms, 225 k-points): 20 s on 16 vCPUs (Intel Xeon).", "Together these used 7.9 vCPU-minutes."]}}